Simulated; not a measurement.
{"formula": "Sc4MgPdCu2", "space_group": "R-3m", "property": "orbital make-up of the electronic states", "method": {"name": "r²SCAN, with Löwdin's projections of the states", "program": "our DFT code", "known_error": "In our tests on 61 crystals, our DFT code and VASP agreed within 0.05 eV on a centre and 1 point on a share nine times in ten, but another choice of orbitals often changes a share by 10 to 60% of itself, and typically moves a centre by 0.1 eV, or by 0.3 for an early metal's d and 0.7 for a metal's p."}, "notes": ["Our DFT code projects the states on free atoms' orbitals, made orthogonal by Löwdin's method, and our own script averages over energy, so counts and shares are approximate.", "A shell's centre is the mean energy of the middle 80% of its filled states, over all its element's atoms, and its marks are the means around their 10% and 90% points. Its count includes its share of the bonds, so a formally empty shell has one too.", "Energies are from the Fermi level, and states are counted down to −12 eV, or −17 for Sc 3d. A shell may have gaps between its marks, so its centre is a mean and needn't be a level. Weight in a distant band can pull a mark far out, and the centre too.", "Densities of states are of both spins, and are converged to about 5%, except beside narrow peaks and in dips. Those at the Fermi level are averaged over about 0.1 eV, so beside a steep edge they take in its tail.", "The rest of the states lies in shells that aren't named, such as most elements' outer s, or in no orbital, as between the atoms. Most metals' empty p shells aren't projected on, so their neighbours' counts and shares take in part of that weight.", "The d shell of Sc is wide enough to take in part of the neighbours' states, so its weight in the filled states and at the Fermi level can be too high."], "values": {"filled_shells": {"Sc 3d": {"electrons_per_atom": 1.9, "centre_eV": -1.7, "lower_mark_eV": -4.0, "upper_mark_eV": -0.2}, "Pd 4d": {"electrons_per_atom": 9.3, "centre_eV": -3.86, "lower_mark_eV": -4.3, "upper_mark_eV": -2.9}, "Cu 3d": {"electrons_per_atom": 9.7, "centre_eV": -3.14, "lower_mark_eV": -3.6, "upper_mark_eV": -2.7}}, "states_at_the_fermi_level_per_eV_per_atom": 0.71, "mean_states_per_eV_per_atom_in_ranges_from_the_fermi_level": {"−1.5 to 0 eV": 0.6, "−0.3 to 0 eV": 0.71, "0 to 0.3 eV": 0.75, "0 to 1.5 eV": 0.94}, "shares_at_the_fermi_level_percent": {"Sc 3d": 65, "Cu 3d": 4, "Pd 4d": 2, "the rest": 29}, "states_at_the_fermi_level_per_eV_per_atom_of_its_element": {"Sc 3d": 0.93, "Pd 4d": 0.14, "Cu 3d": 0.1}}, "structure": {"cell": {"a": 4.705, "c": 23.242}, "sites": [["Sc", "6c", 0, 0, 0.1302], ["Sc", "6c", 0, 0, 0.3826], ["Mg", "3a", 0, 0, 0], ["Pd", "3b", 0, 0, 0.5], ["Cu", "6c", 0, 0, 0.2604]], "relaxed_in": "r²SCAN", "starting_structure": "a calculated one from the Alexandria database"}, "ground_state": {"method": "r²SCAN", "program": "our DFT code", "energy_above_hull_meV_per_atom": 49, "magnetic_order": "none"}, "notes_on_the_results": {"notes": ["Within 1.5 eV of the Fermi level the density of states, per eV and atom and averaged over about 0.1 eV, is highest (1.40) at the upper end of that range. Within 1.5 eV of the Fermi level it is lowest (0.31) at −1.30 eV."]}, "run_times": {"this_property": ["Our DFT code, r²SCAN single point with density of states (8 atoms, 9×9×9 k-mesh, 16×16×16 k-mesh for the density of states): 25 s on 16 vCPUs (AMD EPYC)."]}}